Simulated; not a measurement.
{"formula": "C17H16O4", "space_group": "P1", "property": "orbital make-up of the electronic states", "method": {"name": "r²SCAN+rVV10, with Löwdin's projections of the states", "program": "our DFT code", "known_error": "In our tests on 61 crystals, our DFT code and VASP agreed within 0.05 eV on a centre and 1 point on a share nine times in ten, but another choice of orbitals often changes a share by 10 to 60% of itself, and typically moves a centre by 0.1 eV, or by 0.3 for an early metal's d and 0.7 for a metal's p."}, "notes": ["Our DFT code projects the states on free atoms' orbitals, made orthogonal by Löwdin's method, and our own script averages over energy, so counts and shares are approximate.", "A shell's centre is the mean energy of the middle 80% of its filled states, over all its element's atoms, and its marks are the means around their 10% and 90% points. Its count includes its share of the bonds, so a formally empty shell has one too.", "What a shell has below the lowest energy that is counted, as in the 2s bands of N, O and F, is left out, so its count can be short.", "Energies are from the valence-band top, and states are counted down to −12 eV. A shell may have gaps between its marks, so its centre is a mean and needn't be a level. Weight in a distant band can pull a mark far out, and the centre too.", "The shares of the highest filled and the lowest empty state are means over any states that are degenerate with them. Those within 0.3 eV can differ, since a flatter band nearby can outweigh that state.", "The rest of the states lies in shells that aren't named, such as most elements' outer s, or in no orbital, as between the atoms.", "The remaining notes are on the crystal's structure and ground state.", "In a crystal of molecules, the gap in r²SCAN+rVV10 was typically 35 to 45% narrower than by G₀W₀ in our tests."], "values": {"filled_shells": {"C 2p": {"electrons_per_atom": 2.7, "centre_eV": -5.65, "lower_mark_eV": -9.7, "upper_mark_eV": -1.7}, "H 1s": {"electrons_per_atom": 0.7, "centre_eV": -6.1, "lower_mark_eV": -9.9, "upper_mark_eV": -3.2}, "O 2p": {"electrons_per_atom": 4.2, "centre_eV": -5.07, "lower_mark_eV": -8.8, "upper_mark_eV": -1.5}}, "shares_within_0.3_eV_of_the_valence_band_top_percent": {"C 2p": 62, "O 2p": 33, "H 1s": 4, "the rest": 2}, "shares_within_0.3_eV_of_the_conduction_band_bottom_percent": {"C 2p": 87, "H 1s": 4, "O 2p": 2, "the rest": 8}, "shares_of_the_highest_filled_state_percent": {"C 2p": 62, "O 2p": 33, "H 1s": 3, "the rest": 2}, "shares_of_the_lowest_empty_state_percent": {"C 2p": 87, "H 1s": 3, "O 2p": 1, "the rest": 8}}, "structure": {"cell": {"a": 4.574, "b": 8.067, "c": 9.06, "alpha": 92.71, "beta": 94.5, "gamma": 104.85}, "sites": [["C", "1a", 0, 0, 0], ["C", "1a", -0.0127, 0.3733, 0.5214], ["C", "1a", 0.0762, 0.378, 0.221], ["C", "1a", 0.1124, 0.2523, 0.4539], ["C", "1a", 0.1553, 0.2516, 0.3035], ["C", "1a", 0.268, 0.1108, 0.2319], ["C", "1a", 0.2891, 0.1264, 0.0635], ["C", "1a", 0.3241, 0.3084, 0.0185], ["C", "1a", 0.4668, 0.7444, 0.9421], ["C", "1a", 0.5608, 0.8909, 0.5709], ["C", "1a", 0.5926, 0.8403, 0.8272], ["C", "1a", 0.6046, 0.7756, 0.0867], ["C", "1a", 0.7974, 0.4747, 0.7344], ["C", "1a", 0.8618, 0.9713, 0.8559], ["C", "1a", 0.8749, 0.9033, 0.1127], ["C", "1a", 0.9116, 0.5, 0.438], ["C", "1a", 0.9609, 0.5026, 0.289], ["H", "1a", 0.1718, 0.1548, 0.5198], ["H", "1a", 0.296, 0.3103, 0.8981], ["H", "1a", 0.2554, 0.6462, 0.9184], ["H", "1a", 0.4051, 0.8395, 0.4725], ["H", "1a", 0.4857, 0.0856, 0.0293], ["H", "1a", 0.4801, 0.1011, 0.2907], ["H", "1a", 0.5483, 0.3899, 0.06], ["H", "1a", 0.4994, 0.7036, 0.1753], ["H", "1a", 0.5817, 0.0286, 0.5907], ["H", "1a", 0.564, 0.4512, 0.6837], ["H", "1a", 0.786, 0.8734, 0.5539], ["H", "1a", 0.7983, 0.4489, 0.851], ["H", "1a", 0.8149, 0.5959, 0.4873], ["H", "1a", 0.9192, 0.6083, 0.7239], ["H", "1a", 0.96, 0.0499, 0.7695], ["H", "1a", 0.9094, 0.6016, 0.223], ["O", "1a", 0.0446, 0.9463, 0.2468], ["O", "1a", 0.098, 0.3839, 0.0716], ["O", "1a", 0.4354, 0.7976, 0.6902], ["O", "1a", 0.9486, 0.3597, 0.6682]], "relaxed_in": "r²SCAN+rVV10", "starting_structure": "a measured one from the Crystallography Open Database"}, "ground_state": {"method": "r²SCAN+rVV10", "program": "our DFT code", "energy_above_hull_meV_per_atom": 229, "magnetic_order": "none"}, "notes_on_the_results": {"notes": ["The remaining notes are on the crystal's structure and ground state.", "Its volume ends 7% smaller than in the measured structure from which it began. The calculation leaves out thermal and zero-point expansion."]}, "run_times": {"this_property": ["Our DFT code, r²SCAN+rVV10 single point with density of states (37 atoms, 72 k-points, 546-point k-mesh for the density of states): 2.0 min on 16 vCPUs (AMD EPYC)."]}}